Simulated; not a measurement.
{"formula": "TlErMo2O8", "space_group": "P-3m1", "property": "refractive index and optical absorption", "method": {"name": "r²SCAN by independent particles, moved to HSE06's gap, without excitons, local fields, phonons or spin–orbit coupling", "program": "our DFT code", "known_error": "We have no test with 4f electrons held in the core, and in our tests on 54 other crystals with direct gaps over 1.2 eV, it missed the refractive index measured below the gap by 3% on average."}, "notes": ["If p, d or f levels of Tl form a band edge, spin–orbit coupling mixes them, which can shrink the spread between polarisations. The 4f electrons of Er are held in the core, so every transition from or to them is missing, and the real crystal can absorb light below these onsets.", "The onsets share the error of HSE06's gap. In our tests on 35 oxides of early transition metals to which it gave over 4 eV, HSE06's gap was always wider than the measured one, mostly an edge of absorption, by 1.0 eV on average.", "The remaining notes are on the crystal's structure and ground state.", "Er is calculated as trivalent, with its 4f electrons held in the core, so their moment and levels are left out. Its PAW file is pslibrary's, regenerated with an added f projector that was set by agreement with VASP.", "The gap in r²SCAN is usually too narrow, but the 4f levels that are left out, above all Pr's and Tb's, can really lie inside a wide gap, and make the real one narrower still.", "The ground state's values with spin–orbit coupling are our DFT code's without it, plus the changes that VASP finds in r²SCAN, since our DFT code can't add it with our PAW files that hold 4f electrons in the core."], "structure": {"cell": {"a": 5.95, "c": 7.514}, "sites": [["Tl", "1a", 0, 0, 0], ["Er", "1b", 0, 0, 0.5], ["Mo", "2d", "1/3", "2/3", 0.2426], ["O", "2d", "1/3", "2/3", 1.0137], ["O", "6i", 0.1698, 0.8302, 0.3196]], "relaxed_in": "r²SCAN", "starting_structure": "a calculated one from the Open Quantum Materials Database"}, "values": {"refractive_index_at_long_wavelengths": 1.89, "electronic_permittivity": 3.58, "refractive_index_at_589_nm": 1.94, "refractive_index_at_589_nm_by_polarisation": {"across c": 1.93, "along c": 1.96}, "birefringence_at_long_wavelengths": 0.04, "birefringence_at_589_nm": 0.04, "abbe_number": 27, "onset_of_direct_absorption_at_1_per_μm_eV": 5.09, "onset_above_band_gap_eV": 0.03, "onset_of_direct_absorption_at_10_per_μm_eV": 5.45, "direct_absorption_at_589_nm_per_μm": 0, "efficiency_of_an_ideal_solar_cell_0.5_μm_thick_by_direct_absorption_percent": 0.0}, "ground_state": {"method": "r²SCAN", "program": "our DFT code", "energy_above_hull_meV_per_atom": 26, "magnetic_order_without_4f_moments": "none"}, "notes_on_the_results": {"notes": ["Every transition is moved up by 0.85 eV, which makes the least direct gap 5.06 eV, as in HSE06. That is also its band gap.", "The transition across r²SCAN's least direct gap, at A, is allowed: its Kane energy 2|p|²/m is 1.22 eV, as a mean over polarisations (1.8 across c and 0.00 along c). That is summed over the 2 transitions within about 0.03 eV of the lowest.", "Some polarisation reaches 1 per μm at 5.08 eV, and at 5.39 eV all of them do, a spread of 0.31 eV. By axis, it is first reached at 5.08 eV across c and 5.39 eV along c.", "Up to 12 eV, the mean ε₂, smoothed by 0.1 eV, has peaks of 6.6 at 6.0 eV and 5.9 at 8.4 eV.", "The remaining notes are on the crystal's structure and ground state.", "The crystal lies 26 meV per atom above another structure of this formula, one from the Materials Project in space group Pbcn."]}, "run_times": {"this_property": ["Our DFT code, HSE06 single point with band energies (12 atoms, 36 k-points, bands at 3 k-points): 65 s on 16 vCPUs (Intel Xeon).", "Our DFT code, r²SCAN single point with independent-particle optics (12 atoms, 100 k-points, 111 bands, k·p interpolation between the k-points): 64 s on 4 vCPUs (Intel Xeon).", "Our DFT code, r²SCAN single point with independent-particle optics (12 atoms, 100 k-points, 1 k-point for the optics, 40 empty bands): 18 s on 4 vCPUs (Intel Xeon).", "Together these used 23 vCPU-minutes."]}}